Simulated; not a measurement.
{"formula": "CmPN3", "space_group": "P2_1", "property": "electric field gradients and quadrupole couplings", "method": {"name": "r²SCAN", "program": "dft", "known_error": "In our tests on 74 crystals, none a known magnet or with a U, 83 quadrupole couplings lay typically 10% from the measured ones, but small ones can be far off, and in four salts with nearly degenerate d orbitals Fe's Mössbauer splittings were mostly 1.6 to 3 times too large."}, "notes": ["The gradients are for atoms at rest. Vzz is the tensor's principal value of largest size. A coupling is the size of eQVzz/h, for the isotope's tabulated quadrupole moment Q (Stone, IAEA, INDC(NDS)-0833, 2021). A site's number counts its element's sites in the structure's order.", "Spin–orbit coupling is left out, which can move the gradients at and beside Cm. In our tests it moved some heavy elements' by next to nothing, and Bi's in Bi₂Se₃ by over half.", "The gradients are those of the magnetic state, whose order, uneven filling of the orbitals or slight distortion can give a site a gradient or an asymmetry that the structure's symmetry forbids. Where it makes a site's atoms differ, the largest is given. An NQR line leaves out the hyperfine field of that order, which would split it.", "The remaining notes are on the crystal's structure and ground state.", "Nearly all the compounds of Cm from which the hull is built are copies of like elements' compounds, so a missing competing phase is likelier than usual.", "r²SCAN can choose the wrong magnetic order in a metal."], "caution": "Some of these results are doubtful; see the notes after them.", "structure": {"cell": {"a": 5.095, "b": 4.36, "c": 6.384, "beta": 111.2}, "sites": [["Cm", "2a", 0.1456, 0, 0.3201], ["P", "2a", 0.4028, 0.9457, 0.8441], ["N", "2a", 0.0846, 0.0537, 0.6962], ["N", "2a", 0.3574, 0.7082, 0.0316], ["N", "2a", 0.4856, 0.7825, 0.651]], "relaxed_in": "r²SCAN", "starting_structure": "a guess, made by putting other elements into another crystal's structure, with its cell estimated from like compounds, by learned potentials and a fit to DFT's volumes"}, "values": {"sites": {"Cm": {"Vzz_1e21_V_per_m2": null}, "P": {"Vzz_1e21_V_per_m2": 1.7, "asymmetry": 0.27}, "N1": {"Vzz_1e21_V_per_m2": -1.13, "asymmetry": 0.6, "Vzz_axis": "at 82° to its shortest bond (to P)", "isotope": "14N", "quadrupole_coupling_size_MHz": 0.56, "highest_NQR_line_MHz": 0.503}, "N2": {"Vzz_1e21_V_per_m2": -3.93, "asymmetry": 0.97, "isotope": "14N", "quadrupole_coupling_size_MHz": 1.94, "highest_NQR_line_MHz": 1.93}, "N3": {"Vzz_1e21_V_per_m2": -3.08, "asymmetry": 0.89, "Vzz_axis": "at 84° to its shortest bond (to P)", "isotope": "14N", "quadrupole_coupling_size_MHz": 1.52, "highest_NQR_line_MHz": 1.48}}}, "ground_state": {"method": "r²SCAN", "program": "dft", "energy_above_hull_meV_per_atom": 116, "magnetic_order": "ferromagnetic"}, "notes_on_the_results": {"notes": ["In 10²¹ V/m², Vzz comes out as −47.1 (asymmetry 0.29) at Cm. That isn't given as a value, since the f shell may be partly filled, and this calculation can't be relied on for which of its orbitals are filled.", "By Löwdin's projections, N1's p orbital along the axis of Vzz holds 1.45 electrons, and the two across it 1.38 each on average; N2's p orbital along the axis of Vzz holds 1.62 electrons, and the two across it 1.41 each on average; N3's p orbital along the axis of Vzz holds 1.51 electrons, and the two across it 1.34 each on average. These counts move charge from anions to cations, so they compare only between sites with like neighbours, and to about 0.03 electron. In our tests such counts followed large changes of a gradient, but not always those of about 10%.", "At P, a coarser mesh of k-points may change the gradient by up to a quarter, or by 0.04 × 10²¹ V/m² where it is small.", "Where the asymmetry is near 1, Vzz's sign and axis say little.", "The remaining notes are on the crystal's structure and ground state.", "The crystal's relaxation began in space group C222_1 with 10 atoms in the primitive cell, and didn't keep that symmetry.", "Another structure of this formula, one built by analogy with a form of SmPN₃, in space group C2/c, lies 62 meV per atom below the crystal.", "The ground state's bands, in r²SCAN, touch or overlap only slightly, and that functional can close a real gap."]}, "run_times": {"this_property": ["r²SCAN single point with electric field gradients, 2 runs (40 atoms, spin-polarised): 3.8 min (120 k-points) and 7.4 min (192 k-points) on 16 vCPUs (Intel Xeon).", "r²SCAN single point (40 atoms, 160 k-points, spin-polarised): 7.7 min on 16 vCPUs (Intel Xeon).", "Together these used 5.1 vCPU-hours."]}}